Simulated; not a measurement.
{"formula": "NaCoPu2O8", "space_group": "Cmmm", "property": "relaxed structure and formation energy", "method": {"name": "r²SCAN", "program": "dft", "known_error": "On compounds of Pa to Cm in our tests, with or without rVV10, it missed over 50 measured formation enthalpies by 0.07 to 0.08 eV per atom and 147 volumes by 2.2% on average."}, "notes": ["A learned potential took the relaxation's first steps, and DFT finished it. No distortion of lower symmetry was looked for, except any that an order of spins or orbitals brings, so the crystal may be unstable against one.", "The values with spin–orbit coupling rest on a further run, with no atom moved and the spins started along c. All the others leave it out. With Pa to Cm we haven't tested the coupling's effect on the formation energy against measurement, and it can differ much between functionals and between programs.", "The hull is built from a list of measured and predicted phases of these elements, in the same method. Most of those were relaxed by a learned potential and then loosely by DFT, which in a few left the potential's cell as it was.", "In our tests the cohesive energies of 22 transition metals missed by 0.4 eV per atom on average, and a compound carries its elements' errors in proportion.", "In our tests the cohesive energies of Th to Cm missed by up to 1 eV per atom.", "The density takes Pu's mass number as 244.", "A label such as O1 counts that element's sites, in the structure's order.", "Our list of phases has no other structure of this formula, so none was compared.", "A partly filled 5f shell has several states in r²SCAN, and a calculation can end in one that is up to 0.1 eV per atom above the lowest, with another gap and another ranking of the magnetic orders.", "The moments on plutonium are the spins alone, without the orbital moment, which opposes the spin and is usually as large or larger. The real moments on plutonium, and their order, may be quite different, or they may vanish.", "Plutonium has no stable isotope, so this crystal is radioactive.", "Without a U, r²SCAN can turn an insulating oxide or halide with moments into a metal.", "r²SCAN can give a metal moments that are too large, or that the real one lacks, and can choose the wrong order."], "caution": "Some of these results are doubtful; see the notes after them.", "structure": {"cell": {"a": 6.536, "b": 6.702, "c": 6.893}, "sites": [["Na", "2a", 0, 0, 0], ["Co", "2d", 0, 0, 0.5], ["Pu", "4l", 0, 0.5, 0.252], ["O", "4i", 0, 0.3196, 0], ["O", "4j", 0, 0.2919, 0.5], ["O", "8o", 0.2155, 0, 0.2668]], "relaxed_in": "r²SCAN", "before_relaxation": {"source": "a calculated one from the Alexandria database", "space_group": "Cmmm", "cell": {"a": 6.651, "b": 6.908, "c": 6.88}, "sites": [["Na", "2a", 0, 0, 0], ["Co", "2d", 0, 0, 0.5], ["Pu", "4l", 0, 0.5, 0.2525], ["O", "4i", 0, 0.3235, 0], ["O", "4j", 0, 0.3042, 0.5], ["O", "8o", 0.2157, 0, 0.2677]]}}, "values": {"formation_energy_eV_per_atom": -2.215, "energy_above_hull_meV_per_atom": 150, "cohesive_energy_eV_per_atom": 5.13, "band_gap_eV": 0.0, "states_at_fermi_level_per_eV_per_atom": 0.04, "unenhanced_sommerfeld_coefficient_mJ_per_K2_per_mol_of_atoms": 0.09, "density_g_per_cm3": 7.68, "volume_Å3_per_atom": 12.58, "magnetic_order": "antiferromagnetic", "kind_of_order_is_decided_in_this_method": true, "net_moment_μB_per_formula_unit": 0.0, "formation_energy_with_spin_orbit_eV_per_atom": -2.294, "band_gap_with_spin_orbit_eV": 0.0, "states_at_fermi_level_with_spin_orbit_per_eV_per_atom": 0.05, "dimensions_of_bonding": 3, "is_polar": false, "nearest_neighbours_Å": {"Pu–O": 1.86, "Co–O": 1.96, "Na–O": 2.14}, "neighbours": {"Na": "6 O (2 at 2.14 and 4 at 2.32 Å) [NaO₆ octahedron, angles 75 to 105°]", "Co": "6 O (2 at 1.96 and 4 at 2.14 Å) [CoO₆ octahedron, angles 82 to 98°]", "Pu": "6 O (2 at 1.86, 2 at 2.12 and 2 at 2.21 Å, the nearest two 174° apart) [PuO₆ octahedron, uneven bonds, angles 70 to 106°]", "O1": "2 Pu at 2.12 Å and 1 Na at 2.14 Å", "O2": "1 Co at 1.96 Å and 2 Pu at 2.21 Å", "O3": "1 Pu at 1.86 Å, 1 Co at 2.14 Å and 1 Na at 2.32 Å"}, "shortest_distances_of_other_pairs_Å": {"Pu–Pu": 3.42, "Na–Co": 3.45, "Co–Pu": 3.69, "Na–Pu": 3.7}, "lowest_mixture_of_other_formulas": [{"formula": "PuO2", "space_group": "Fm-3m", "share_of_atoms": 0.375, "formation_energy_eV_per_atom": -3.581, "structure_is_from": "the Materials Project"}, {"formula": "NaCo2O4", "space_group": "Pmmn", "share_of_atoms": 0.292, "formation_energy_eV_per_atom": -1.458, "structure_is_from": "the Materials Project"}, {"formula": "Na2Pu2O7", "space_group": "P2_1/m", "share_of_atoms": 0.229, "formation_energy_eV_per_atom": -2.595, "structure_is_by_analogy": true}, {"formula": "O2", "space_group": "C2/m", "share_of_atoms": 0.104, "formation_energy_eV_per_atom": -0.028, "structure_is_from": "the Materials Project"}], "energy_above_that_mixture_meV_per_atom": 150}, "notes_on_the_results": {"notes": ["The states at the Fermi level are averaged over about 0.1 eV. Its bands overlap so little that this average may be what gives it most of them, so they and the Sommerfeld coefficient are only rough.", "Through its 6 O, Na shares edges with 2 Co, and corners with 8 Pu. Through its 6 O, Co shares edges with 2 Na, and corners with 8 Pu. Through its 6 O, Pu shares edges with 2 Pu, and corners with 4 Na and 4 Co.", "The formation energy is relative to bcc Na, ferromagnetic fcc Co (lower in r²SCAN than its usual form), distorted δ-Pu (not its usual form, antiferromagnetic in r²SCAN, unlike the real metal) and O₂ molecules.", "Any gap is under 0.05 eV, as the valence and conduction bands touch or nearly do. They are at most 0.02 eV apart. r²SCAN puts the filled 5f levels of plutonium too high and the empty ones too low, which can close a gap.", "With spin–orbit coupling it has no gap, as the valence and conduction bands touch."]}, "run_times": {"relaxation_and_ground_state": ["The learned potential PET-OMat, first guess at the structure, which DFT may not use (12 atoms): 9 s on 4 vCPUs (AMD EPYC).", "r²SCAN single point, 10 runs: from 22 s (12 atoms, 108 k-points, light settings) to 2.1 min (24 atoms, 54 k-points, spin-polarised, light settings) on 4 vCPUs (Intel Xeon), summing to 10 min.", "r²SCAN single point, 24 runs (spin-polarised): from 22 s (24 atoms, 72 k-points, light settings) to 7.4 min (24 atoms, 90 k-points, light settings) on 16 vCPUs (Intel Xeon), summing to 31 min.", "r²SCAN relaxation, 2 runs (spin-polarised): 88 s (24 atoms, 54 k-points, 8 steps) and 2.2 min (12 atoms, 256 k-points, 9 steps) on 16 vCPUs (Intel Xeon).", "r²SCAN single point with band energies, 3 runs (24 atoms, 300 k-points, spin-polarised): from 59 s (bands at 10 k-points) to 5.0 min (bands at 97 k-points) on 16 vCPUs (Intel Xeon), summing to 7.9 min.", "r²SCAN single point with density of states (24 atoms, 54 k-points, 432-point k-mesh for the density of states, spin-polarised): 22 s on 16 vCPUs (Intel Xeon).", "r²SCAN+SOC single point with density of states (24 atoms, 54 k-points, 432-point k-mesh for the density of states): 13 min on 16 vCPUs (Intel Xeon).", "r²SCAN+SOC single point with band energies (24 atoms, 54 k-points, bands at 12 k-points): 8.4 min on 16 vCPUs (Intel Xeon).", "Together these used 18 vCPU-hours."]}}